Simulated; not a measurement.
{"formula": "Y2Sc3Ir2", "space_group": "C2/m", "property": "electric field gradients and quadrupole couplings", "method": {"name": "r²SCAN", "program": "dft", "known_error": "These runs use the DFT code's usual PAW data, as the ground state did."}, "notes": ["The gradients are for atoms at rest. Vzz is the tensor's principal value of largest size. A coupling is the size of eQVzz/h, for the isotope's tabulated quadrupole moment Q (Stone, IAEA, INDC(NDS)-0833, 2021). A site's number counts its element's sites in the structure's order.", "Spin–orbit coupling is left out, which can move the gradients at and beside Ir. In our tests it moved some heavy elements' by next to nothing, and Bi's in Bi₂Se₃ by over half.", "The gradients are those of the magnetic state, whose order, uneven filling of the orbitals or slight distortion can give a site a gradient or an asymmetry that the structure's symmetry forbids. Where it makes a site's atoms differ, the largest is given. An NQR line leaves out the hyperfine field of that order, which would split it."], "caution": "Some of these results are doubtful; see the notes after them.", "values": {"sites": {"Y": {"Vzz_1e21_V_per_m2": 6.72, "asymmetry": 0.22}, "Sc1": {"Vzz_1e21_V_per_m2": 3.42, "asymmetry": 0.33, "isotope": "45Sc", "quadrupole_coupling_size_MHz": 18.2, "highest_NQR_line_MHz": 3.85}, "Sc2": {"Vzz_1e21_V_per_m2": 1.76, "asymmetry": 0.73, "isotope": "45Sc", "quadrupole_coupling_size_MHz": 9.38, "highest_NQR_line_MHz": 1.9}, "Ir": {"Vzz_1e21_V_per_m2": -23.2, "asymmetry": 0.36, "Vzz_axis": "at 50° to its shortest bond (to Sc)", "isotope": "191Ir", "quadrupole_coupling_size_MHz": 457, "highest_NQR_line_MHz": 233}}}, "structure": {"cell": {"a": 11.397, "b": 3.804, "c": 8.359, "beta": 117.1}, "sites": [["Y", "4i", 0.3438, 0, 0.2036], ["Sc", "2a", 0, 0, 0], ["Sc", "4i", 0.1266, 0, 0.4332], ["Ir", "4i", 0.337, 0, 0.7683]], "relaxed_in": "r²SCAN", "starting_structure": "a calculated one from the Alexandria database"}, "ground_state": {"method": "r²SCAN", "program": "dft", "energy_above_hull_meV_per_atom": 55, "magnetic_order": "antiferromagnetic", "kind_of_order_is_decided_in_this_method": false}, "notes_on_the_results": {"notes": ["By Löwdin's projections in the DFT code, Ir's d orbitals hold 8.20 electrons, and dxy + dx²−y² − (dxz + dyz)/2 − dz² is +0.05, with z along the axis of Vzz. These counts move charge from anions to cations, so they compare only between sites with like neighbours, and to about 0.03 electron. A positive imbalance makes Vzz more positive, but uneven p orbitals, which aren't counted, often outweigh it.", "The gradient at Ir is less sure than the known error says.", "At Y, Sc1 and Sc2, a coarser mesh of k-points may change the gradient by up to a quarter, or by 0.04 × 10²¹ V/m² where it is small.", "The remaining notes are on the crystal's structure and ground state.", "The magnetic order is undecided, since the lowest states are too close to rank with confidence. DFT often gives a metal weak moments that the real one lacks, so this one's may not be real."]}, "run_times": {"this_property": ["r²SCAN single point with electric field gradients (7 atoms, 2,700 k-points, spin-polarised): 5.2 min on 16 vCPUs (Intel Xeon).", "r²SCAN single point with electric field gradients on a coarser k-mesh as a check (7 atoms, 1,152 k-points, spin-polarised): 3.0 min on 16 vCPUs (Intel Xeon).", "r²SCAN single point, 2 runs (7 atoms, 540 k-points, spin-polarised): 1.8 to 2.5 min each on 16 vCPUs (AMD EPYC).", "Together these used 3.3 vCPU-hours."]}}